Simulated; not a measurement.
{"formula": "Ba4ZnTiTa2O12", "space_group": "I4_1/amd", "property": "effective masses", "method": {"name": "r²SCAN without spin–orbit coupling or phonons, as the bare bands' conductivity masses, averaged over each edge's carriers at 300 K", "program": "The DFT code and BoltzTraP2 26.3.1", "known_error": "In our tests against HSE06 with spin–orbit coupling, r²SCAN's mean masses were 8% off for the electrons of 12 semiconductors and 13% off for the holes of nine, which were mostly too light."}, "notes": ["A carrier's mass is the harmonic mean over directions.", "The distance to the next band is the least at one k-point, among the states within 0.1 eV of the edge.", "Spin–orbit coupling on its heavy atoms can change the masses markedly.", "Values are capped at 50 mₑ. A heavier mass is only rough, and the interpolation's noise can make it far too light.", "The calculated cell is nearly 4 copies of a smaller one. That folds the bands, so the next band can be the same one, brought from another wavevector.", "The remaining notes are on the crystal's structure and ground state.", "The gap in r²SCAN is typically 20 to 30% too narrow, by our tests."], "caution": "The crystal's structure or ground state is in some doubt; see the notes after the results.", "values": {"electron_mass_mₑ": 1.9, "electron_masses_by_direction_mₑ": {"in the ab plane": 1.6, "along c": 3.4}, "electron_density_of_states_mass_mₑ": 4.1, "effective_density_of_conduction_states_at_300_K_per_cm3": 2.1e+20, "distance_to_the_next_conduction_band_eV": 0.0, "hole_mass_mₑ": 0.8, "hole_masses_by_direction_mₑ": {"in the ab plane": 0.53, "along c": "over 50"}, "hole_density_of_states_mass_mₑ": 3.1, "effective_density_of_valence_states_at_300_K_per_cm3": 1.3e+20, "distance_to_the_next_valence_band_eV": 0.0}, "structure": {"origin_choice": 2, "cell": {"a": 8.112, "c": 16.376}, "sites": [["Ba", "16f", 0.2432, 0, 0], ["Zn", "4a", 0, 0.75, 0.125], ["Ti", "4b", 0, 0.25, 0.375], ["Ta", "8e", 0, 0.25, 0.1264], ["O", "8e", 0, 0.25, 0.0091], ["O", "8e", 0, 0.25, 0.2548], ["O", "16h", 0, 0.0021, 0.3783], ["O", "16h", 0, 0.0091, 0.1298]], "relaxed_in": "r²SCAN", "starting_structure": "a calculated one from the Alexandria database"}, "ground_state": {"method": "r²SCAN", "program": "dft", "energy_above_hull_meV_per_atom": 8, "magnetic_order": "none"}, "notes_on_the_results": {"notes": ["Two bands meet at the conduction bottom, to within 5 meV.", "Holes: 0.53 mₑ in the ab plane and 1100 along c, with a harmonic mean of 0.80. Their density-of-states mass, with all bands and valleys, is 3.05 mₑ. Two bands meet at the edge, to within 5 meV.", "The remaining notes are on the crystal's structure and ground state.", "Learned potentials relaxed some other structures of this formula and put them higher, and DFT didn't calculate them, so one may still be lower."]}, "run_times": {"this_property": ["r²SCAN single point with band energies, 5 runs (40 atoms, 16 k-points): from 11 s (bands at 18 k-points) to 2.0 min (bands at 320 k-points) on 16 vCPUs (AMD EPYC), summing to 5.8 min.", "r²SCAN single point with band energies (40 atoms, 16 k-points, bands at 1 k-point): 16 s on 4 vCPUs (AMD EPYC).", "BoltzTraP2, band interpolation and Boltzmann transport (40 atoms, 8 bands, 347 irreducible k-points): 3 s on 4 vCPUs (Intel Xeon).", "Together these used 95 vCPU-minutes."]}}